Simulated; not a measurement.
{"formula": "PbTiO3", "space_group": "P4mm", "property": "relaxed structure and ground state", "method": {"name": "SCAN", "program": "VASP 6.6.1", "in_general": "The crystal is relaxed with density functional theory in VASP, a plane-wave PAW code, using SCAN, a meta-GGA functional, with spin. DFT starts from a learned potential's guess (PET-MAD or PET-OMat) where that lies near the starting structure, and from the starting structure too where the guess goes far. A few collinear magnetic orders are tried wherever a moment survives, and the relaxation keeps the starting symmetry unless such an order lowers it. All this is at 0 K, for perfectly ordered crystals, without zero-point energy, spin–orbit coupling, a Hubbard U or long-range dispersion forces. VASP gives the energies, forces and stresses, and our own optimiser moves the atoms and the cell, with the stress corrected for the finite cutoff.", "caveats": ["Spin–orbit coupling, which is left out, may narrow this gap. In our tests on 186 insulators with lead, pooled over methods from PBE and r²SCAN to hybrids and G₀W₀, it took 0.3 eV off the gap in the median, and up to 1.4."]}, "values": {"volume_Å3_per_atom": 13.06, "density_g_per_cm3": 7.71, "formation_energy_eV_per_atom": -2.528, "band_gap_eV": 2.19, "least_direct_gap_eV": 3.09, "magnetic_order": "none"}, "structure": {"cell": {"a": 3.846, "c": 4.415}, "sites": [["Pb", "1a", 0, 0, 0], ["Ti", "1b", 0.5, 0.5, 0.4551], ["O", "1b", 0.5, 0.5, 0.8502], ["O", "2c", 0.5, 0, 0.3559]], "relaxed_in": "SCAN", "starting_structure": "a measured one from the Crystallography Open Database", "before_relaxation": {"space_group": "P4mm", "cell": {"a": 3.899, "c": 4.15}, "sites": [["Pb", "1a", 0, 0, 0], ["Ti", "1b", 0.5, 0.5, 0.4618], ["O", "1b", 0.5, 0.5, 0.887], ["O", "2c", 0.5, 0, 0.385]]}}, "measured": ["Measured at 298 K: a = 3.899 Å and c = 4.150 Å (Yoshiasa et al., Acta Crystallographica B, 2016; COD 2107521). The relaxed volume is 3.5% larger. In the measured cell, the relaxed fractional coordinates put every atom within 0.09 Å of its measured place."], "notes_on_the_results": {"notes": ["Relaxed PbTiO₃: space group P4mm, 5 atoms in the primitive cell, 13.06 Å³ per atom, 7.71 g/cm³", "Neighbours: Pb has 8 O (4 at 2.48 and 4 at 2.80 Å). Ti has 5 O (1 at 1.74 and 4 at 1.97 Å) [TiO₅ square pyramid]. O1 has 1 Ti at 1.74 Å and 4 Pb at 2.80 Å. O2 has 2 Ti at 1.97 Å (154° apart) and 2 Pb at 2.48 Å. The shortest Pb–Ti distance is 3.38 Å, Pb–Pb 3.85 Å and Ti–Ti 3.85 Å.", "Formation energy: −2.528 eV per atom, from fcc Pb (space group Fm-3m), ω-Ti (space group P6/mmm, ferrimagnetic in SCAN, unlike the real metal; SCAN puts this form 27 meV per atom lower than hcp Ti) and O₂ molecules.", "Magnetism: no moments survive from a start with parallel spins.", "Band gap (SCAN): 2.19 eV, indirect, from X to Z. The least direct gap is 3.09 eV, at a point near k = (0.05, 0.03, 0.5). Spin–orbit coupling, which is left out, may narrow this gap. In our tests on 186 insulators with lead, pooled over methods from PBE and r²SCAN to hybrids and G₀W₀, it took 0.3 eV off the gap in the median, and up to 1.4. Here k is in the reciprocal axes of the conventional cell."]}, "run_times": {"this_calculation": ["VASP, SCAN single point, 2 runs (5 atoms): 59 s (5×5×5 k-mesh, spin-polarised, light settings) and 81 s (288 k-points) on 4 vCPUs (AMD EPYC).", "The learned potential PET-OMat, finite-difference Hessian to precondition DFT's relaxation (5 atoms): 8 s on 4 vCPUs (AMD EPYC).", "VASP, SCAN relaxation (5 atoms, 5×5×5 k-mesh, 3 steps): 2.3 min on 4 vCPUs (AMD EPYC).", "VASP, SCAN single point with band energies (5 atoms, 150 k-points, bands at 108 k-points): 3.0 min on 4 vCPUs (AMD EPYC).", "Together these used 31 vCPU-minutes."]}}